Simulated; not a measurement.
{"formula": "CsBa2Ta3O10", "space_group": "P4/mmm", "property": "point defect", "of": {"defect": "Mn on Ta's site", "site": ["Ta", "2h", 0.5, 0.5, 0.2109]}, "method": {"name": "r²SCAN supercell at one k-point, searched from several starting structures in PBEsol, corrected for its size, and set against HSE06's band edges", "program": "VASP 6.6.1, with our DFT code for the band edges and the permittivity, and pydefect 0.10.1 for the correction", "known_error": "Twenty-nine levels of Ti to Cu, nearly all in tetrahedral semiconductors, were 0.2 eV from measured ones on average, but both in gaps of over 3.5 eV were 0.8 too high; formation energies were 0.5 eV off for Schottky and Frenkel pairs, nearly all in halides, and a like calculation of neutral oxygen vacancies was 0.8 eV off."}, "notes": ["Only the nearest neighbours are listed, so longer bonds may be left out.", "The remaining notes are on the crystal's structure and ground state.", "The gap in r²SCAN is typically 20 to 30% too narrow, by our tests."], "caution": "Some of these results are doubtful; see the notes after them.", "values": {"stable_charges": null, "transition_levels": null, "formation_energy_with_fermi_level_at_valence_band_top_eV": null, "formation_energy_with_fermi_level_in_mid_gap_eV": null}, "structure": {"cell": {"a": 3.963, "c": 15.901}, "sites": [["Cs", "1a", 0, 0, 0], ["Ba", "2g", 0, 0, 0.3566], ["Ta", "1d", 0.5, 0.5, 0.5], ["Ta", "2h", 0.5, 0.5, 0.2109], ["O", "2e", 0, 0.5, 0.5], ["O", "2h", 0.5, 0.5, 0.1001], ["O", "2h", 0.5, 0.5, 0.376], ["O", "4i", 0, 0.5, 0.2357]], "relaxed_in": "r²SCAN", "starting_structure": "a calculated one, made by putting other elements into a structure from the Materials Project or the Crystallography Open Database and relaxing it with the learned potential PET-OMat"}, "ground_state": {"method": "r²SCAN", "program": "our DFT code", "energy_above_hull_meV_per_atom": 0, "magnetic_order": "none"}, "notes_on_the_results": {"notes": ["Charges from +2 to −2 were calculated, in a supercell of 128 atoms whose images lie 11.2 Å apart. There, at one mean-value k-point, away from Γ, VASP relaxed 29 defect structures with PBEsol, and then, with r²SCAN, the best at each charge that the defect held. A relaxation stops, often at its first step in the second functional, once it is predicted to gain under 4 meV more in the first or 8 meV in the second, and that gain is counted. One that runs out of steps may have up to 50 meV left. The size correction (after Kumagai and Oba) uses a static permittivity of 15 to 35 by axis. Of two sites it is on the one that is lowest at a charge of +2, by 0.08 eV in PBEsol. Its other charges were started only there, and on another site its levels may differ.", "The band edges are HSE06's, by our DFT code, 3.4 eV apart. Aligned by the mean electrostatic potential, HSE06's valence-band top lies 0.73 eV below r²SCAN's, and its conduction-band bottom 0.22 eV above r²SCAN's, whose gap is 2.43 eV with the supercell's settings. These values leave out spin–orbit coupling, which hardly changes the ground state's gap. Unless it is said below, a deep level stays put while those edges move, so its depth changes by that edge's shift.", "The defect's levels aren't settled, since at a charge of −1 and −2 a run didn't finish or didn't settle.", "The study goes on without counting those runs of the defect, so none of the numbers below is settled. That leaves no calculated state at a charge of −2, though one there may be stable. It may lie far lower, so any formation energy below may be far too high, and any charge beyond those that were calculated is a guess. As the Fermi level rises through the gap, the defect's charge goes from +2 to +1, then 0, then −1. (+2/+1) lies 0.29 eV above the valence-band top and 3.09 eV below the conduction-band bottom. (+1/0) lies 0.75 eV above the valence-band top and 2.63 eV below the conduction-band bottom. (0/−1) lies 1.56 eV above the valence-band top and 1.82 eV below the conduction-band bottom.", "At a charge of +2, it has 5 O at 1.58 to 1.87 Å, where Ta had 5 O at 1.76 to 2.02 Å. At a charge of +1, with one unpaired electron and 79% of the atoms' spin on one Mn, it has 5 O at 1.58 to 1.90 Å, where Ta had 5 O at 1.76 to 2.02 Å. At a charge of 0, with two unpaired electrons and 89% of the atoms' spin on one Mn, it has 5 O at 1.61 to 1.97 Å, where Ta had 5 O at 1.76 to 2.02 Å. At a charge of −1, with three unpaired electrons and 90% of the atoms' spin on one Mn, it has 5 O at 1.68 to 1.99 Å, where Ta had 5 O at 1.76 to 2.02 Å.", "Formation energy, not settled: 1.92 eV with the Fermi level in mid-gap (1.01 eV at the valence-band top and 0.23 eV at the conduction-band bottom), under the conditions of growth that favour the defect most, with chemical potentials, counted from the elements at 0 K, of −4.08 eV for Mn and −8.67 eV for Ta, in equilibrium with O₂ gas at 1000 K and 1 bar, solid Cs₃Ta₅O₁₄ from the Materials Project, solid BaMnO₃ from the Materials Project and solid Cs₈Ta₆O₁₉ from the Materials Project.", "At a charge of 0 the defect can capture an electron from the conduction-band bottom, which frees 1.82 eV. Its luminescence isn't settled, since its levels aren't, so these numbers are only for information. The atoms then move, by 4.2 amu^½ Å in mass-weighted distance, and give 0.95 eV to phonons, so the emission peaks at 0.87 eV. Of that relaxation, 0.32 eV is the correction for the cell's size, mostly for the ions' polarisation beyond it. The motion and its forces are only those within the cell. By the forces that set off that motion, the phonons' mean energy is 81 meV, and so the Huang–Rhys factor is 12. That makes the band 0.65 eV wide at half its height in the cold, and 0.68 eV at 300 K. The two states' parabolas cross 0.20 eV up, which is the classical barrier to capture without light. Any error in HSE06's gap passes into these energies.", "At a charge of +2, −1 and −2 at least one starting structure didn't settle, or rearranged the whole cell, and is left out. Where Mn has a partly filled d or f shell, its levels are less sure, since r²SCAN misplaces such a shell. That near the valence-band top, and at so high a charge, (+2/+1) may not lie in the gap at all, given the error of the correction for the cell's size."]}, "run_times": {"this_property": ["Our DFT code, HSE06 single point with band energies (16 atoms, 36 k-points, bands at 3 k-points): 77 s on 16 vCPUs (Intel Xeon).", "Our DFT code, r²SCAN single point with band energies (16 atoms, 98 k-points, bands at 4 k-points): 19 s on 4 vCPUs (Intel Xeon).", "Our DFT code, r²SCAN DFPT Γ-point phonons, permittivity and Born charges with their ground state (16 atoms, 64 k-points, further k-points of its own for the field's response): 50 s on 16 vCPUs (Intel Xeon).", "pydefect, finite-size charge corrections, 26 runs: 2 to 5 s each on 4 vCPUs, summing to 72 s.", "Its runs, timed or not, include those on the perfect crystal, and any on an element, but not those behind its hull of competing phases."]}}